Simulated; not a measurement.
{"formula": "EuTe", "space_group": "Fm-3m", "property": "the optical frequencies, with the atoms that move in each", "method": {"name": "lattice dynamics at Γ, starting from the crystal as relaxed in LDA", "program": "our DFT code", "run_in": "LDA", "as_run": ["Our DFT code calculated the vibrations at Γ by perturbation theory in LDA, for the relaxed crystal, in its magnetic order."], "in_general": "The harmonic frequencies at the zone centre of the primitive cell are calculated in the ground state's own method and magnetic order, for a metal or an insulator. They leave out the longitudinal shift, anharmonicity and the rest of the zone, so they can't show that a crystal is stable. Against 15 or more crystals' measurements, r²SCAN's and HSE06's highest frequency was typically 2 or 3% off, more if soft. Our DFT code gives the force constants, or VASP the forces on displaced atoms, from which our own scripts take them. The scripts impose the crystal's symmetry and the acoustic sum rule, and find the modes.", "caveats": ["The ground state's runs didn't search the filling of the open d or f shell, so a state of lower energy, perhaps with a gap, may have been missed."]}, "notes": ["Our DFT code calculated the vibrations at Γ by perturbation theory in LDA, for the relaxed crystal, in its magnetic order."], "values": {"lowest_optical_vibration_at_Γ_in_cm⁻¹": 131, "highest_vibration_at_Γ_without_the_longitudinal_shift_in_cm⁻¹": 131}, "structure": {"cell": {"a": 6.301}, "sites": [["Eu", "4a", 0, 0, 0], ["Te", "4b", 0.5, 0.5, 0.5]], "relaxed_in": "LDA", "starting_structure": "a measured one from the Crystallography Open Database"}, "notes_on_the_results": {"notes": ["Optical vibrations at Γ in cm⁻¹: 131 (×3). Its kinetic energy is 54% Te and 46% Eu.", "Each element's frequency in cm⁻¹, if one of its atoms moved in every primitive cell, all in step, with the other atoms held, as a root mean square over sites and directions: Eu 88 and Te 96. The root mean square of all the frequencies at Γ, with the three acoustic ones as zero, is 92 cm⁻¹."]}, "run_times": {"this_calculation": ["Our DFT code, LDA DFPT Γ-point phonons with their ground state (2 atoms, 15×15×15 k-mesh, spin-polarised): 60 s on 16 vCPUs (Intel Xeon)."]}}